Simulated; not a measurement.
{"material": "amorphous Al₀.₇Ge₀.₃O₁.₆₅ on Ge", "family": "amorphous insulators on silicon, germanium and other cubic channels", "design": {"channel": "Ge", "host": "Al", "guest": "Ge", "share": 0.3, "nitrogen": 0}, "what": "one periodic stack of amorphous Al₀.₇Ge₀.₃O₁.₆₅ and Ge(001), with two interfaces", "formula": "Al40Ge105O110", "method": "A stack is periodic, with two abrupt interfaces on Ge(001), and has no native oxide, interlayer, hydrogen or fixed charge. The insulator has just enough extra anions to take the electrons of the faces' cut bonds. The insulator was melted and quenched between the faces by the learned potential PET-MAD, with every mass set to 25 u, under restraints that keep the channel whole, its back bonds free of anions, the anions apart and the film unpolarised. Then r²SCAN relaxed it for up to about eight steps at one k-point, with the channel's inner planes held, and lined up the two sides by the potentials at their atoms. The insulator's edges are medians over 5 cells of the glass alone, which PET-MAD quenched and r²SCAN relaxed. They are from PBE0 with 1/ε∞ of exact exchange, in one snapshot of PET-MAD's zero-point and 300 K vibrations. The channel's edges are HSE06's at r²SCAN's lattice, with the valence edge raised as spin–orbit coupling raises r²SCAN's. The code is our DFT code, but for the channel's lattice and spin–orbit shift and the glass's ε∞, which are VASP's.", "check_against_measurements": {"summary": "This method failed its check, against internal photoemission from one group on 12 channels and photoemission from seven groups on silicon. Between channels, a change in the insulator's conduction edge over the channel's valence edge was 0.68 eV off (root mean square), where 0.5 was allowed and predicting no change gives 0.70. A change of insulator was 0.69 eV off for electrons, against 0.64, and 0.87 for holes, against 0.92. Without silica, both were about twice as far off as predicting no change. Against internal photoemission, the conduction edges of insulators other than silica lay 0.5 eV too low on silicon, on average, and 0.5 eV too high on germanium. Barriers for holes were 0.7 eV too high on average, and Al₂O₃'s and HfO₂'s on silicon 0.9 to 2.3 eV too high. Nine of the alloy channels weren't compared, SiGe among them. The channel's gap, which the barrier for electrons subtracts, is unchecked, as are the density, the permittivity and the bonds.", "properties": {}}, "caveats": ["The potential feels no long-range field, and it sets where the ions near the interface end up, and so the interface's dipole. Melting eight pairs again in r²SCAN moved their mean barriers by up to 0.7 eV, and the standard errors leave that out.", "A stack has a gap if r²SCAN gives it over 0.3 eV at its one k-point. The others are averaged in, and the mean is unsound if they are the majority.", "By our own rule, a cell is partly crystallised if its cations' strongest Bragg peak is over half a perfect crystal's. Glassy ones have 0.15 to 0.4 of it, and some lie between.", "The hybrid's gaps of these glasses can miss those of real films by about 2 eV either way. Silica's is 9.9 eV against a measured 8.9 (Afanas'ev and Stesmans, 2000)."], "against_photoemission": "This very pair wasn't compared. In the check's Al₂O₃ on Ge, the insulator's conduction edge over the channel's valence edge is 0.58 eV above one group's measured value, and the barrier for holes is 0.48 eV above what follows from that group's gap of the insulator. This design may miss by another amount.", "this_stack": {"electron_barrier_ev": 2.861, "hole_barrier_ev": 3.176, "r2scan_gap_at_one_k_point_ev": 0.264}, "mean_of_all_stacks": {"electron_barrier_ev": 2.532, "hole_barrier_ev": 3.505, "percent_with_a_gap": 80.0}, "partly_crystallised": false, "strongest_bragg_peak_of_the_cations": 0.157, "mean_atom_of_the_channel_faces": {"bonds_to_insulator_anions": 2.125, "bonds_to_insulator_cations": 0.062, "bonds_along_the_face": 0.0, "share_with_under_four_bonds": 0.0}, "largest_force_left_ev_angstrom": 0.05, "quench_ps": 13.8, "structure_from_learned_potential": {"lattice_angstrom": [[11.361, 0.0, 0.0], [0.0, 11.361, 0.0], [0.0, 0.0, 33.912]], "sites_fractional": [["Ge", 0.0358, 0.0216, 0.423], ["Ge", 0.26, 0.22, 0.4235], ["Ge", 0.029, 0.524, 0.4213], ["Ge", 0.2364, 0.738, 0.4207], ["Ge", 0.514, 0.0221, 0.4196], ["Ge", 0.7259, 0.2362, 0.4113], ["Ge", 0.5359, 0.5089, 0.4209], ["Ge", 0.7338, 0.7269, 0.417], ["Ge", 0.1384, 0.371, 0.3832], ["Ge", 0.3775, 0.1199, 0.3736], ["Ge", 0.1284, 0.8762, 0.3776], ["Ge", 0.3801, 0.6201, 0.3819], ["Ge", 0.6288, 0.3836, 0.3712], ["Ge", 0.8812, 0.1174, 0.379], ["Ge", 0.6273, 0.8767, 0.3786], ["Ge", 0.8817, 0.6225, 0.3773], ["Ge", 0.0029, 0.2535, 0.3384], ["Ge", 0.2493, 0.9973, 0.3343], ["Ge", 0.0004, 0.7536, 0.3361], ["Ge", 0.2537, 0.4983, 0.338], ["Ge", 0.4996, 0.2521, 0.3341], ["Ge", 0.753, 0.9987, 0.3359], ["Ge", 0.4975, 0.751, 0.3377], ["Ge", 0.759, 0.5051, 0.3333], ["Ge", 0.125, 0.125, 0.2931], ["Ge", 0.375, 0.375, 0.2931], ["Ge", 0.125, 0.625, 0.2931], ["Ge", 0.375, 0.875, 0.2931], ["Ge", 0.625, 0.125, 0.2931], ["Ge", 0.875, 0.375, 0.2931], ["Ge", 0.625, 0.625, 0.2931], ["Ge", 0.875, 0.875, 0.2931], ["Ge", 0.0, 0.0, 0.2513], ["Ge", 0.25, 0.25, 0.2513], ["Ge", 0.0, 0.5, 0.2513], ["Ge", 0.25, 0.75, 0.2513], ["Ge", 0.5, 0.0, 0.2513], ["Ge", 0.75, 0.25, 0.2513], ["Ge", 0.5, 0.5, 0.2513], ["Ge", 0.75, 0.75, 0.2513], ["Ge", 0.125, 0.375, 0.2094], ["Ge", 0.375, 0.125, 0.2094], ["Ge", 0.125, 0.875, 0.2094], ["Ge", 0.375, 0.625, 0.2094], ["Ge", 0.625, 0.375, 0.2094], ["Ge", 0.875, 0.125, 0.2094], ["Ge", 0.625, 0.875, 0.2094], ["Ge", 0.875, 0.625, 0.2094], ["Ge", 0.0, 0.25, 0.1675], ["Ge", 0.25, 0.0, 0.1675], ["Ge", 0.0, 0.75, 0.1675], ["Ge", 0.25, 0.5, 0.1675], ["Ge", 0.5, 0.25, 0.1675], ["Ge", 0.75, 0.0, 0.1675], ["Ge", 0.5, 0.75, 0.1675], ["Ge", 0.75, 0.5, 0.1675], ["Ge", 0.125, 0.125, 0.1256], ["Ge", 0.375, 0.375, 0.1256], ["Ge", 0.125, 0.625, 0.1256], ["Ge", 0.375, 0.875, 0.1256], ["Ge", 0.625, 0.125, 0.1256], ["Ge", 0.875, 0.375, 0.1256], ["Ge", 0.625, 0.625, 0.1256], ["Ge", 0.875, 0.875, 0.1256], ["Ge", 0.0006, 0.9984, 0.082], ["Ge", 0.2514, 0.2507, 0.0825], ["Ge", 0.0089, 0.4974, 0.0853], ["Ge", 0.2467, 0.755, 0.0823], ["Ge", 0.4981, 0.0044, 0.0806], ["Ge", 0.744, 0.2503, 0.0827], ["Ge", 0.4995, 0.5036, 0.0839], ["Ge", 0.7456, 0.7511, 0.085], ["Ge", 0.1264, 0.375, 0.0407], ["Ge", 0.3803, 0.1415, 0.0363], ["Ge", 0.1185, 0.8715, 0.0366], ["Ge", 0.3881, 0.6422, 0.0434], ["Ge", 0.6166, 0.3754, 0.0407], ["Ge", 0.8676, 0.1224, 0.0422], ["Ge", 0.6163, 0.8655, 0.0414], ["Ge", 0.885, 0.6292, 0.049], ["Ge", 0.9906, 0.2491, 0.0007], ["Ge", 0.2238, 0.0349, 0.001], ["Ge", 0.9612, 0.7611, 0.9965], ["Ge", 0.2662, 0.5066, 0.006], ["Ge", 0.4824, 0.2931, 0.9877], ["Ge", 0.7568, 0.9773, 0.0023], ["Ge", 0.4891, 0.7693, 0.9839], ["Ge", 0.777, 0.4857, 0.0121], ["Ge", 0.9129, 0.8019, 0.792], ["O", 0.1822, 0.9451, 0.8558], ["O", 0.1242, 0.786, 0.6598], ["O", 0.3283, 0.5561, 0.9006], ["Al", 0.8971, 0.9321, 0.9011], ["O", 0.7504, 0.3277, 0.5803], ["O", 0.3667, 0.7488, 0.814], ["O", 0.4111, 0.6201, 0.5813], ["Al", 0.686, 0.7102, 0.6183], ["O", 0.4325, 0.2867, 0.7852], ["O", 0.7254, 0.687, 0.6702], ["O", 0.7391, 0.3152, 0.6646], ["O", 0.4572, 0.9069, 0.9588], ["Al", 0.6789, 0.8421, 0.8552], ["O", 0.5482, 0.7917, 0.7759], ["Ge", 0.8848, 0.3651, 0.9327], ["Al", 0.4519, 0.77, 0.5735], ["O", 0.7463, 0.5308, 0.804], ["O", 0.0869, 0.9599, 0.7196], ["O", 0.9958, 0.6328, 0.6946], ["O", 0.4189, 0.0073, 0.8164], ["Al", 0.7662, 0.2253, 0.6261], ["O", 0.4582, 0.989, 0.4645], ["O", 0.7818, 0.338, 0.7485], ["O", 0.6085, 0.2246, 0.5125], ["O", 0.5549, 0.3709, 0.8585], ["O", 0.6779, 0.018, 0.9607], ["O", 0.7624, 0.3233, 0.9077], ["O", 0.3131, 0.391, 0.8481], ["Al", 0.0287, 0.8944, 0.6753], ["O", 0.4003, 0.6686, 0.9558], ["O", 0.6008, 0.5695, 0.6276], ["Ge", 0.0098, 0.4909, 0.6716], ["Ge", 0.7515, 0.099, 0.8459], ["O", 0.9809, 0.8025, 0.8857], ["O", 0.1795, 0.5353, 0.5897], ["Ge", 0.5508, 0.0287, 0.6182], ["O", 0.0031, 0.1862, 0.7558], ["O", 0.6184, 0.7547, 0.9517], ["O", 0.1016, 0.423, 0.8483], ["O", 0.8577, 0.8571, 0.5304], ["O", 0.6335, 0.6212, 0.4363], ["O", 0.5848, 0.1705, 0.4321], ["O", 0.5025, 0.7109, 0.6985], ["Al", 0.7765, 0.6255, 0.8437], ["Al", 0.1896, 0.0732, 0.6493], ["O", 0.2452, 0.8208, 0.9207], ["Ge", 0.4514, 0.393, 0.823], ["O", 0.5149, 0.3822, 0.5688], ["O", 0.412, 0.9154, 0.7342], ["Ge", 0.8331, 0.4825, 0.7663], ["O", 0.9694, 0.4831, 0.921], ["O", 0.7454, 0.0303, 0.4769], ["Al", 0.8516, 0.701, 0.7033], ["O", 0.9965, 0.6346, 0.5443], ["Al", 0.9893, 0.0279, 0.7526], ["Ge", 0.2691, 0.5481, 0.6297], ["Al", 0.1039, 0.1262, 0.9313], ["O", 0.5288, 0.2627, 0.9408], ["O", 0.3829, 0.0511, 0.8859], ["O", 0.2761, 0.9855, 0.5238], ["Al", 0.8476, 0.9142, 0.4832], ["Al", 0.2695, 0.8271, 0.644], ["O", 0.9256, 0.2271, 0.6093], ["O", 0.9794, 0.2415, 0.9459], ["O", 0.7536, 0.8735, 0.9014], ["O", 0.5859, 0.4712, 0.7053], ["O", 0.1628, 0.2056, 0.8928], ["O", 0.1882, 0.5862, 0.9718], ["O", 0.8395, 0.0615, 0.7356], ["Al", 0.971, 0.1341, 0.6462], ["O", 0.9352, 0.5863, 0.8497], ["Ge", 0.5909, 0.6027, 0.6814], ["O", 0.8836, 0.8579, 0.6856], ["O", 0.2348, 0.1803, 0.818], ["O", 0.8387, 0.7407, 0.7527], ["Al", 0.3985, 0.8835, 0.7856], ["Al", 0.0308, 0.5269, 0.5811], ["O", 0.6151, 0.6918, 0.8466], ["Al", 0.6236, 0.9021, 0.9307], ["O", 0.8622, 0.3703, 0.9873], ["O", 0.9705, 0.4752, 0.465], ["O", 0.8675, 0.8809, 0.9821], ["O", 0.3559, 0.2389, 0.4633], ["O", 0.2178, 0.6918, 0.7376], ["O", 0.2007, 0.5944, 0.8165], ["O", 0.7916, 0.6336, 0.8969], ["O", 0.2503, 0.0401, 0.9493], ["O", 0.3852, 0.4498, 0.635], ["O", 0.7802, 0.2791, 0.4576], ["O", 0.9832, 0.9653, 0.4659], ["O", 0.1032, 0.1844, 0.6745], ["Ge", 0.5053, 0.676, 0.8091], ["O", 0.2861, 0.8117, 0.4608], ["Al", 0.3475, 0.9456, 0.9231], ["Al", 0.5068, 0.264, 0.4705], ["Al", 0.0889, 0.2697, 0.7204], ["O", 0.1431, 0.1266, 0.4383], ["O", 0.7957, 0.5989, 0.5156], ["Al", 0.1624, 0.665, 0.6928], ["O", 0.4662, 0.0532, 0.5742], ["O", 0.5451, 0.8946, 0.8851], ["O", 0.6619, 0.9788, 0.8289], ["O", 0.1294, 0.6284, 0.8929], ["O", 0.9865, 0.3698, 0.7004], ["O", 0.3827, 0.4232, 0.9747], ["Al", 0.5423, 0.8399, 0.7234], ["Ge", 0.048, 0.5515, 0.8157], ["O", 0.11, 0.1405, 0.988], ["O", 0.8157, 0.7039, 0.5939], ["O", 0.8067, 0.7957, 0.454], ["O", 0.9558, 0.4961, 0.6248], ["Al", 0.2841, 0.0463, 0.8434], ["O", 0.7902, 0.1932, 0.8091], ["Ge", 0.4866, 0.4981, 0.5988], ["O", 0.5776, 0.803, 0.6017], ["O", 0.1317, 0.6322, 0.4373], ["Al", 0.8917, 0.293, 0.5636], ["O", 0.9833, 0.4749, 0.7766], ["O", 0.5813, 0.511, 0.9266], ["Ge", 0.3195, 0.0059, 0.5713], ["O", 0.8059, 0.5349, 0.7179], ["O", 0.3043, 0.6793, 0.6556], ["Al", 0.6139, 0.2919, 0.898], ["O", 0.1685, 0.5151, 0.6714], ["O", 0.5235, 0.4132, 0.4605], ["Ge", 0.8535, 0.7134, 0.5448], ["Al", 0.2581, 0.9609, 0.7288], ["Al", 0.4365, 0.5261, 0.9354], ["O", 0.8675, 0.1873, 0.5279], ["Al", 0.1178, 0.875, 0.8941], ["Al", 0.2425, 0.6643, 0.9301], ["Al", 0.2247, 0.5231, 0.8635], ["O", 0.2389, 0.8911, 0.7774], ["O", 0.8075, 0.7772, 0.8296], ["O", 0.2759, 0.113, 0.7383], ["O", 0.2436, 0.0989, 0.603], ["O", 0.6201, 0.1473, 0.8729], ["O", 0.8237, 0.0911, 0.6573], ["O", 0.9718, 0.4158, 0.5478], ["O", 0.6501, 0.9234, 0.7031], ["Al", 0.7225, 0.4012, 0.7034], ["O", 0.0487, 0.0023, 0.639], ["O", 0.4509, 0.8129, 0.5259], ["Al", 0.519, 0.0265, 0.8575], ["O", 0.0436, 0.7166, 0.7968], ["O", 0.6427, 0.1553, 0.6012], ["O", 0.0347, 0.987, 0.9222], ["Al", 0.7834, 0.9827, 0.6941], ["O", 0.9946, 0.7003, 0.9518], ["Al", 0.6845, 0.6201, 0.9337], ["Al", 0.187, 0.2917, 0.8527], ["Al", 0.8428, 0.1991, 0.7619], ["Ge", 0.9674, 0.637, 0.9024], ["Ge", 0.2948, 0.2289, 0.7702], ["Al", 0.369, 0.8951, 0.4941], ["Ge", 0.7558, 0.1709, 0.4948], ["Al", 0.6159, 0.27, 0.5644], ["O", 0.2032, 0.3315, 0.7483], ["O", 0.2723, 0.96, 0.6729], ["O", 0.8682, 0.0622, 0.875], ["O", 0.4748, 0.5292, 0.7992], ["O", 0.9575, 0.9461, 0.7939], ["O", 0.3293, 0.8598, 0.5974], ["Al", 0.2077, 0.7348, 0.7863], ["O", 0.7636, 0.5863, 0.9751], ["Al", 0.9279, 0.5216, 0.5107]]}, "structure_after_r2scan": {"lattice_angstrom": [[11.361, 0.0, 0.0], [0.0, 11.361, 0.0], [0.0, 0.0, 33.912]], "sites_fractional": [["Ge", 0.0321, 0.0224, 0.4237], ["Ge", 0.2575, 0.221, 0.4231], ["Ge", 0.0276, 0.5252, 0.4214], ["Ge", 0.234, 0.7393, 0.4201], ["Ge", 0.5115, 0.0222, 0.4212], ["Ge", 0.7249, 0.2358, 0.4123], ["Ge", 0.5353, 0.5086, 0.4214], ["Ge", 0.7331, 0.7272, 0.4172], ["Ge", 0.1364, 0.3724, 0.3824], ["Ge", 0.3768, 0.1188, 0.3735], ["Ge", 0.1249, 0.8772, 0.3775], ["Ge", 0.3792, 0.6208, 0.3819], ["Ge", 0.6284, 0.3825, 0.3717], ["Ge", 0.8791, 0.1182, 0.379], ["Ge", 0.625, 0.8774, 0.3789], ["Ge", 0.8799, 0.6225, 0.3768], ["Ge", 0.0022, 0.253, 0.3384], ["Ge", 0.2481, 0.9966, 0.3345], ["Ge", 0.9996, 0.7528, 0.3359], ["Ge", 0.2538, 0.499, 0.3379], ["Ge", 0.4992, 0.251, 0.3344], ["Ge", 0.752, 0.9983, 0.3362], ["Ge", 0.4972, 0.7505, 0.3378], ["Ge", 0.7578, 0.504, 0.3335], ["Ge", 0.125, 0.125, 0.2931], ["Ge", 0.375, 0.375, 0.2931], ["Ge", 0.125, 0.625, 0.2931], ["Ge", 0.375, 0.875, 0.2931], ["Ge", 0.625, 0.125, 0.2931], ["Ge", 0.875, 0.375, 0.2931], ["Ge", 0.625, 0.625, 0.2931], ["Ge", 0.875, 0.875, 0.2931], ["Ge", 0.0, 0.0, 0.2513], ["Ge", 0.25, 0.25, 0.2513], ["Ge", 0.0, 0.5, 0.2513], ["Ge", 0.25, 0.75, 0.2513], ["Ge", 0.5, 0.0, 0.2513], ["Ge", 0.75, 0.25, 0.2513], ["Ge", 0.5, 0.5, 0.2513], ["Ge", 0.75, 0.75, 0.2513], ["Ge", 0.125, 0.375, 0.2094], ["Ge", 0.375, 0.125, 0.2094], ["Ge", 0.125, 0.875, 0.2094], ["Ge", 0.375, 0.625, 0.2094], ["Ge", 0.625, 0.375, 0.2094], ["Ge", 0.875, 0.125, 0.2094], ["Ge", 0.625, 0.875, 0.2094], ["Ge", 0.875, 0.625, 0.2094], ["Ge", 0.0, 0.25, 0.1675], ["Ge", 0.25, 0.0, 0.1675], ["Ge", 0.0, 0.75, 0.1675], ["Ge", 0.25, 0.5, 0.1675], ["Ge", 0.5, 0.25, 0.1675], ["Ge", 0.75, 0.0, 0.1675], ["Ge", 0.5, 0.75, 0.1675], ["Ge", 0.75, 0.5, 0.1675], ["Ge", 0.125, 0.125, 0.1256], ["Ge", 0.375, 0.375, 0.1256], ["Ge", 0.125, 0.625, 0.1256], ["Ge", 0.375, 0.875, 0.1256], ["Ge", 0.625, 0.125, 0.1256], ["Ge", 0.875, 0.375, 0.1256], ["Ge", 0.625, 0.625, 0.1256], ["Ge", 0.875, 0.875, 0.1256], ["Ge", 0.9987, 0.9983, 0.0822], ["Ge", 0.2507, 0.2499, 0.0826], ["Ge", 0.009, 0.4968, 0.0856], ["Ge", 0.2464, 0.7539, 0.0826], ["Ge", 0.4985, 0.0031, 0.0812], ["Ge", 0.7434, 0.2498, 0.083], ["Ge", 0.4986, 0.5038, 0.0843], ["Ge", 0.745, 0.7509, 0.0851], ["Ge", 0.1226, 0.3712, 0.0404], ["Ge", 0.3779, 0.1375, 0.0361], ["Ge", 0.1153, 0.8678, 0.0368], ["Ge", 0.3831, 0.6372, 0.043], ["Ge", 0.6147, 0.3754, 0.0409], ["Ge", 0.863, 0.1191, 0.0419], ["Ge", 0.6117, 0.8618, 0.0413], ["Ge", 0.8837, 0.6269, 0.0491], ["Ge", 0.9868, 0.2439, 0.0017], ["Ge", 0.2199, 0.0305, 0.0021], ["Ge", 0.9592, 0.7571, 0.9968], ["Ge", 0.2617, 0.5008, 0.0063], ["Ge", 0.4793, 0.2908, 0.9891], ["Ge", 0.7525, 0.9721, 0.0033], ["Ge", 0.4829, 0.7603, 0.9853], ["Ge", 0.7753, 0.4838, 0.0126], ["Ge", 0.9042, 0.7925, 0.7925], ["O", 0.1758, 0.9378, 0.8575], ["O", 0.115, 0.776, 0.66], ["O", 0.3224, 0.5482, 0.9005], ["Al", 0.8901, 0.9243, 0.9005], ["O", 0.7432, 0.3228, 0.5804], ["O", 0.3573, 0.7376, 0.815], ["O", 0.4032, 0.6124, 0.5785], ["Al", 0.6749, 0.7011, 0.6183], ["O", 0.4223, 0.2769, 0.7861], ["O", 0.7148, 0.6776, 0.67], ["O", 0.7289, 0.309, 0.6647], ["O", 0.452, 0.8989, 0.9601], ["Al", 0.6707, 0.8323, 0.8563], ["O", 0.5383, 0.7803, 0.7766], ["Ge", 0.8777, 0.3585, 0.934], ["Al", 0.4429, 0.7627, 0.5732], ["O", 0.7369, 0.5223, 0.8048], ["O", 0.0762, 0.9499, 0.7199], ["O", 0.9835, 0.6233, 0.6941], ["O", 0.4088, 0.9965, 0.818], ["Al", 0.7581, 0.2185, 0.6266], ["O", 0.4553, 0.9926, 0.4664], ["O", 0.7709, 0.3296, 0.7487], ["O", 0.6039, 0.2202, 0.5124], ["O", 0.5453, 0.3589, 0.8599], ["O", 0.6749, 0.0108, 0.961], ["O", 0.7571, 0.3154, 0.908], ["O", 0.3039, 0.3809, 0.8493], ["Al", 0.0188, 0.8844, 0.6756], ["O", 0.3938, 0.6623, 0.9558], ["O", 0.588, 0.5616, 0.6275], ["Ge", 0.9978, 0.4814, 0.6714], ["Ge", 0.7426, 0.0886, 0.8456], ["O", 0.9743, 0.7951, 0.8851], ["O", 0.1692, 0.5264, 0.5896], ["Ge", 0.541, 0.0262, 0.6187], ["O", 0.9922, 0.1774, 0.7559], ["O", 0.6135, 0.7473, 0.9536], ["O", 0.0921, 0.4128, 0.8491], ["O", 0.854, 0.8521, 0.5304], ["O", 0.6315, 0.6228, 0.4359], ["O", 0.5828, 0.1699, 0.4321], ["O", 0.4921, 0.7043, 0.6986], ["Al", 0.7685, 0.6164, 0.8445], ["Al", 0.1803, 0.0639, 0.6509], ["O", 0.2382, 0.8126, 0.9216], ["Ge", 0.4423, 0.382, 0.8243], ["O", 0.5059, 0.3749, 0.5679], ["O", 0.4025, 0.907, 0.7357], ["Ge", 0.8228, 0.4735, 0.7669], ["O", 0.9613, 0.478, 0.9228], ["O", 0.7414, 0.0257, 0.4763], ["Al", 0.8398, 0.6921, 0.7036], ["O", 0.9879, 0.629, 0.5447], ["Al", 0.9788, 0.0189, 0.7528], ["Ge", 0.2568, 0.5378, 0.6301], ["Al", 0.097, 0.1169, 0.9325], ["O", 0.526, 0.2555, 0.9425], ["O", 0.3772, 0.0433, 0.8875], ["O", 0.2677, 0.9831, 0.5247], ["Al", 0.8467, 0.9126, 0.4837], ["Al", 0.2609, 0.817, 0.6444], ["O", 0.9173, 0.2192, 0.6098], ["O", 0.9742, 0.2356, 0.9469], ["O", 0.7467, 0.8663, 0.902], ["O", 0.5741, 0.463, 0.705], ["O", 0.1569, 0.1949, 0.8938], ["O", 0.1826, 0.5777, 0.9717], ["O", 0.8296, 0.0527, 0.7354], ["Al", 0.9612, 0.1246, 0.6465], ["O", 0.9269, 0.5768, 0.8504], ["Ge", 0.5789, 0.595, 0.6814], ["O", 0.873, 0.8486, 0.6853], ["O", 0.2259, 0.1716, 0.8191], ["O", 0.8304, 0.7329, 0.7528], ["Al", 0.3871, 0.8728, 0.787], ["Al", 0.0206, 0.5198, 0.581], ["O", 0.6061, 0.6827, 0.8476], ["Al", 0.6172, 0.8943, 0.9321], ["O", 0.855, 0.3634, 0.9883], ["O", 0.9703, 0.4733, 0.4648], ["O", 0.8626, 0.8745, 0.9839], ["O", 0.3538, 0.2403, 0.4626], ["O", 0.2066, 0.6803, 0.7377], ["O", 0.1913, 0.5827, 0.8164], ["O", 0.7851, 0.6282, 0.8974], ["O", 0.2427, 0.0299, 0.9503], ["O", 0.3736, 0.4399, 0.6335], ["O", 0.7789, 0.2748, 0.459], ["O", 0.9817, 0.9691, 0.4673], ["O", 0.0924, 0.1754, 0.6751], ["Ge", 0.4962, 0.6659, 0.8102], ["O", 0.2842, 0.8181, 0.459], ["Al", 0.3417, 0.9365, 0.9245], ["Al", 0.5044, 0.2631, 0.4709], ["Al", 0.0781, 0.2614, 0.7209], ["O", 0.141, 0.1271, 0.4369], ["O", 0.7904, 0.5967, 0.5131], ["Al", 0.1495, 0.6551, 0.6931], ["O", 0.4568, 0.049, 0.5746], ["O", 0.5377, 0.8847, 0.8864], ["O", 0.652, 0.9682, 0.8295], ["O", 0.1227, 0.6195, 0.8932], ["O", 0.9762, 0.3609, 0.7003], ["O", 0.3794, 0.4186, 0.9756], ["Al", 0.5324, 0.8315, 0.7246], ["Ge", 0.0385, 0.5397, 0.8164], ["O", 0.1046, 0.1336, 0.9886], ["O", 0.8031, 0.6951, 0.5929], ["O", 0.8133, 0.7959, 0.4524], ["O", 0.945, 0.487, 0.6244], ["Al", 0.2766, 0.0402, 0.8456], ["O", 0.7778, 0.1831, 0.8086], ["Ge", 0.475, 0.4915, 0.5977], ["O", 0.5666, 0.794, 0.6021], ["O", 0.127, 0.6362, 0.4365], ["Al", 0.8844, 0.2872, 0.5643], ["O", 0.9729, 0.4636, 0.7771], ["O", 0.5761, 0.5058, 0.9279], ["Ge", 0.3106, 0.9994, 0.5724], ["O", 0.7941, 0.5272, 0.7188], ["O", 0.2964, 0.6692, 0.6546], ["Al", 0.6085, 0.281, 0.8989], ["O", 0.1569, 0.506, 0.6713], ["O", 0.5257, 0.4116, 0.4606], ["Ge", 0.8454, 0.7081, 0.5443], ["Al", 0.2485, 0.9507, 0.73], ["Al", 0.4308, 0.5206, 0.9356], ["O", 0.8601, 0.1787, 0.5293], ["Al", 0.1105, 0.8671, 0.8954], ["Al", 0.2368, 0.6563, 0.9303], ["Al", 0.2168, 0.5146, 0.8639], ["O", 0.2282, 0.8784, 0.7779], ["O", 0.7981, 0.7678, 0.8299], ["O", 0.2647, 0.103, 0.7394], ["O", 0.2354, 0.0909, 0.6047], ["O", 0.6135, 0.1369, 0.8739], ["O", 0.8136, 0.0828, 0.6574], ["O", 0.9625, 0.4098, 0.5472], ["O", 0.6396, 0.915, 0.7037], ["Al", 0.7111, 0.3938, 0.7038], ["O", 0.0397, 0.9931, 0.6396], ["O", 0.4422, 0.8101, 0.5261], ["Al", 0.5112, 0.0159, 0.8586], ["O", 0.0336, 0.7057, 0.7971], ["O", 0.6342, 0.1504, 0.6012], ["O", 0.0255, 0.979, 0.9229], ["Al", 0.773, 0.9735, 0.6942], ["O", 0.9927, 0.6999, 0.9513], ["Al", 0.6792, 0.6144, 0.9346], ["Al", 0.1775, 0.2824, 0.8538], ["Al", 0.832, 0.1903, 0.7617], ["Ge", 0.9606, 0.6301, 0.9029], ["Ge", 0.2841, 0.2197, 0.771], ["Al", 0.3634, 0.8964, 0.4949], ["Ge", 0.7507, 0.1652, 0.4954], ["Al", 0.6091, 0.265, 0.5646], ["O", 0.1928, 0.3222, 0.7487], ["O", 0.2624, 0.949, 0.6739], ["O", 0.8621, 0.0529, 0.8736], ["O", 0.4658, 0.5186, 0.8007], ["O", 0.9472, 0.9372, 0.794], ["O", 0.3198, 0.8526, 0.5977], ["Al", 0.1967, 0.7229, 0.7865], ["O", 0.7643, 0.5799, 0.9743], ["Al", 0.9218, 0.5173, 0.5103]]}, "definitions": "The barrier for holes is the channel's valence edge less the insulator's, and that for electrons is the insulator's conduction edge less the channel's. By our own rule, the glass's valence edge passes over one filled level for every 20 anions, which in oxides usually puts it 0.2 to 0.7 eV under the highest, and with nitrogen can put it further. Its conduction edge passes over up to as many empty levels that are spread over fewer than ten atoms.", "run_times": ["r²SCAN and HSE06 on the channel's crystal in our DFT code (8 atoms): 44 s on 16 vCPUs (Intel Xeon).", "melt, quench and vibrations of the glass with PET-MAD, 6 runs (122 atoms): 4,022 to 5,899 s each on 4 vCPUs (AMD EPYC).", "r²SCAN relaxation of the glass in our DFT code, 5 runs (122 atoms): 102 to 635 s each on 16 vCPUs (AMD EPYC, Intel Xeon).", "levels of the glass in our DFT code, once with HSE06 and twice with dielectric-dependent PBE0, 5 runs (122 atoms): 272 to 422 s each on 16 vCPUs (AMD EPYC).", "r²SCAN relaxation of the glass in our DFT code, with no result: 557 s on 16 vCPUs (Intel Xeon).", "melt and quench of the insulator on the channel with PET-MAD, 10 runs (255 atoms): 673 to 1,696 s each on 16 vCPUs (AMD EPYC, Intel Xeon).", "r²SCAN relaxation of the stack in our DFT code, 10 runs (255 atoms): 208 to 568 s each on 16 vCPUs (AMD EPYC, Intel Xeon)."]}